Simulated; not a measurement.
{"formula": "NbNiRh", "space_group": "Amm2", "property": "Bader charges", "method": {"name": "r²SCAN, with Bader's analysis of the density", "program": "our DFT code", "known_error": "In our tests on over 100 crystals, our DFT code's and VASP's mean charges of an element differed by 0.01 e in the median, and by about 0.3 e at most, in perchlorates, where our DFT code's match a calculation with all the electrons."}, "notes": ["Sites are numbered by element in the order of the structure's list, and are given only where an element's atoms differ by 0.05 e or more.", "A Bader charge is not an oxidation state: in a salt it's usually smaller, and in an alloy it also counts how the atoms share the space.", "Our own script averages the atoms' charges, and gives any maximum of the density on a bond between two like atoms of a non-metal or metalloid to those atoms.", "Electrons between the atoms, as in an electride, count as an atom's unless the density has a maximum there."], "structure": {"cell": {"a": 3.895, "b": 3.585, "c": 12.06}, "sites": [["Nb", "2a", 0, 0, 0], ["Nb", "2b", 0.5, 0, 0.1972], ["Ni", "2a", 0, 0, 0.3458], ["Ni", "2b", 0.5, 0, 0.5256], ["Rh", "2a", 0, 0, 0.6768], ["Rh", "2b", 0.5, 0, 0.8569]], "relaxed_in": "r²SCAN", "starting_structure": "a calculated one from the Alexandria database"}, "values": {"mean_charges_e": {"Nb": 1.29, "Ni": -0.42, "Rh": -0.87}, "charges_of_unlike_sites_e": {"Ni1": -0.3, "Ni2": -0.54, "Rh1": -0.98, "Rh2": -0.75}, "mean_basin_volumes_Å3": {"Nb": 12.8, "Ni": 12.6, "Rh": 16.7}}, "ground_state": {"method": "r²SCAN", "program": "our DFT code", "energy_above_hull_meV_per_atom": 41, "magnetic_order": "none"}, "run_times": {"this_property": ["Our DFT code, r²SCAN single point with Bader charges (6 atoms, 1,080 k-points): 46 s on 4 vCPUs (AMD EPYC)."]}}